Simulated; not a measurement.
{"formula": "Ba2AgAu7", "space_group": "P-4m2", "property": "Mössbauer parameters", "of": {"nucleus": "197Au"}, "method": {"name": "r²SCAN", "program": "dft", "known_error": "Those of linear gold(I) were 11 to 38% too small, and those of square-planar gold(III) up to 1.9 mm/s off, most of all where the measured one is near zero."}, "notes": ["Spin–orbit coupling is left out, which can move the gradients at and beside Au. In our tests it moved some heavy elements' by next to nothing, and Bi's in Bi₂Se₃ by over half.", "The line was fitted to shifts from −1.47 to +2.45 mm/s, so one outside that range may be further off."], "structure": {"cell": {"a": 4.549, "c": 11.753}, "sites": [["Ba", "2g", 0, 0.5, 0.2547], ["Ag", "1a", 0, 0, 0], ["Au", "1b", 0.5, 0.5, 0], ["Au", "1c", 0.5, 0.5, 0.5], ["Au", "1d", 0, 0, 0.5], ["Au", "2g", 0, 0.5, 0.6375], ["Au", "2g", 0, 0.5, 0.8637]], "relaxed_in": "r²SCAN", "starting_structure": "a calculated one from the Alexandria database"}, "values": {"sites": {"Au1": {"isomer_shift_mm_per_s": null, "quadrupole_splitting_mm_per_s": 1.18, "Vzz_1e21_V_per_m2": 11.1, "asymmetry": 0, "Vzz_axis": "along c"}, "Au2": {"isomer_shift_mm_per_s": null, "quadrupole_splitting_mm_per_s": 1.29, "Vzz_1e21_V_per_m2": 12.1, "asymmetry": 0, "Vzz_axis": "along c"}, "Au3": {"isomer_shift_mm_per_s": null, "quadrupole_splitting_mm_per_s": 1.26, "Vzz_1e21_V_per_m2": 11.9, "asymmetry": 0, "Vzz_axis": "along c"}, "Au4": {"isomer_shift_mm_per_s": null, "quadrupole_splitting_mm_per_s": -2.42, "Vzz_1e21_V_per_m2": -22.8, "asymmetry": 0.01, "Vzz_axis": "along c (towards a neighbouring Au)"}, "Au5": {"isomer_shift_mm_per_s": null, "quadrupole_splitting_mm_per_s": -2.74, "Vzz_1e21_V_per_m2": -25.0, "asymmetry": 0.46, "Vzz_axis": "along c (towards a neighbouring Au)"}}}, "ground_state": {"method": "r²SCAN", "program": "dft", "energy_above_hull_meV_per_atom": 44, "magnetic_order": "none"}, "notes_on_the_results": {"notes": ["The parameters are for atoms at rest. Velocities are for the γ ray of 77.3 keV. The splitting has the sign of eQVzz, for the ground level's tabulated quadrupole moment Q of +547 mb (Stone, IAEA, INDC(NDS)-0833, 2021). A site's number counts its element's sites in the structure's order.", "At Au1 the isomer shift comes out as +2.81 mm/s.", "At Au2 the isomer shift comes out as +2.44 mm/s.", "At Au3 the isomer shift comes out as +2.62 mm/s.", "At Au4 the isomer shift comes out as +3.38 mm/s.", "At Au5 the isomer shift comes out as +3.68 mm/s.", "By Löwdin's projections in the DFT code, Au2's d orbitals hold 9.78 electrons, and dxy + dx²−y² − (dxz + dyz)/2 − dz² is +0.01, with z along the axis of Vzz; Au4's d orbitals hold 9.74 electrons, and dxy + dx²−y² − (dxz + dyz)/2 − dz² is +0.01, with z along the axis of Vzz; Au5's d orbitals hold 9.75 electrons, and dxy + dx²−y² − (dxz + dyz)/2 − dz² is +0.02, with z along the axis of Vzz. These counts move charge from anions to cations, so they compare only between sites with like neighbours, and to about 0.03 electron. A positive imbalance makes Vzz more positive, but uneven p orbitals, which aren't counted, often outweigh it.", "The isomer shift is against a source in Pt, from the density at the nucleus by a straight line that is fitted to the measured shifts of 12 sites. It misses those by nearly a fifth of their range, so the shift isn't given as a value."]}, "run_times": {"this_property": ["r²SCAN single point with electric field gradients (10 atoms, 1,620 k-points): 2.2 min on 4 vCPUs (Intel Xeon).", "r²SCAN single point with electric field gradients on a coarser k-mesh as a check (10 atoms, 768 k-points): 2.2 min on 4 vCPUs (Intel Xeon).", "r²SCAN single point (10 atoms, 384 k-points): 79 s on 4 vCPUs (AMD EPYC).", "Together these used 23 vCPU-minutes."]}}